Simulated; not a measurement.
{"formula": "Zr3PdAl3Si2", "space_group": "P-62m", "property": "optical response and colour of a metal", "method": {"name": "r²SCAN", "program": "dft", "known_error": "In our tests on 21 metals, its reflectance near 633 nm missed the measured one by 4 percentage points in the median, but by 19 to 28 in copper, TiN and AuAl₂, and in an earlier test by 38 in VN."}, "notes": ["The spectrum is that of independent particles, without local fields or spin–orbit coupling. The free electrons' damping isn't calculated, but taken as 0.1 eV. The transitions between bands are smeared by 0.1 eV, and their lifetimes, which would smooth peaks and dips, are left out.", "A reflectance is a flat surface's at normal incidence, and the colour is that of its mirror reflection in daylight. They and ε are means over polarisations. The film is free-standing and has that mean ε, and the sunlight is AM1.5G. The sphere is far smaller than the wavelength, and a value for a range is a mean over photon energy. The dip is the lowest clear local minimum from 390 to 750 nm, and its place is only rough.", "These are the figures of the magnetic order that is given, and can change much with that order. The plasma energy and colour can be far off if the moments are false.", "The lowest plasmon is taken as the first energy at which ε₁ rises through zero with an ε₂ under 2, or under 5 if that zero is sharp. The strongest peak of energy loss can lie far higher. Over 8 eV ε₁ often grazes zero, so the plasmon can be many eV wide, and another zero could have counted. Its energy hasn't been tested against measurement."], "caution": "The crystal's structure or ground state is in some doubt; see the notes after the results.", "structure": {"cell": {"a": 6.715, "c": 3.909}, "sites": [["Zr", "3f", 0.4213, 0, 0], ["Pd", "1a", 0, 0, 0], ["Al", "3g", 0.7541, 0, 0.5], ["Si", "2d", "1/3", "2/3", 0.5]], "relaxed_in": "r²SCAN", "starting_structure": "a calculated one from the Alexandria database"}, "values": {"unscreened_plasma_energy_of_free_electrons_eV": 2.93, "least_unscreened_plasma_energy_over_polarisations_eV": 2.57, "polarisation_of_plasmon_and_onset": "across c", "lowest_plasmon_eV": 17.26, "interband_onset_eV": null, "reflectance_percent": {"450 nm": 46, "550 nm": 51, "633 nm": 54, "650 nm": 54}, "permittivity_at_633_nm": {"ε1": 4.5, "ε2": 25}, "dip_in_reflectance": {"wavelength_nm": 460, "reflectance_percent": 46}, "interband_ε2": {"0.5 eV": 45, "0.75 eV": 35, "1 eV": 33, "1.25 eV": 28, "1.5 eV": 23, "2 eV": 24, "3 eV": 19, "5 eV": 11}, "colour_CIELAB": {"L*": 77, "a*": 1, "b*": 4, "C*": 4}, "sunlight_absorbed_by_an_opaque_piece_percent": 46, "daylight_through_a_10_nm_film_percent": 23, "width_of_hyperbolic_range_eV": 0.0, "absorption_of_a_small_sphere_in_water_um2_per_um3": {"400 to 700 nm": 12, "700 to 1350 nm": 4.6}, "mean_interband_ε2_from_800_to_2500_nm": 32}, "ground_state": {"method": "r²SCAN", "program": "dft", "energy_above_hull_meV_per_atom": 76, "magnetic_order": "ferromagnetic", "kind_of_order_is_decided_in_this_method": false}, "notes_on_the_results": {"notes": ["The free electrons' plasma energy is 2.93 eV (3.1 across c and 2.6 along c). The plasmon is given for light polarised across c, where the crystal conducts best. That polarisation's ε₁ first rises through zero at 0.65 eV, but with an ε₂ of 45 that is too damped to count as a plasmon. The lowest zero that is sharp, or has little loss, is the plasmon at 17.26 eV.", "For light polarised across c, the ε₂ of the transitions between bands is already over 1 at 0.3 eV, the lowest energy that is looked at, so no onset is given. A clear window, in which it stays under 1 just above the plasmon, is looked for only where the plasmon lies under 5 eV.", "At 633 nm, depending on the polarisation, it reflects 56% across c and 51% along c, a contrast of 5 points.", "The absorption of a small sphere of it in water has no strong, clear peak between 0.5 and 5 eV, but rises to 47 μm² per μm³ by 5 eV. The sphere's plasmon needs ε₁ near −3.5 and a small ε₂.", "From 3.34 eV to 3.86 eV, ε₁ is negative for one polarisation and positive for another, and that is the widest of several such stretches. But to count as hyperbolic it has to be larger in size than ε₂ in both, and no such range is 0.05 eV wide. Within that stretch it comes nearest at 3.47 eV, where ε is 1.3 + 15i across c and −1.9 + 21i along c.", "The remaining notes are on the crystal's structure and ground state.", "The magnetic order is undecided, since the lowest states are too close to rank with confidence. DFT often gives a metal weak moments that the real one lacks, so this one's may not be real."]}, "run_times": {"this_property": ["r²SCAN single point with independent-particle optics (9 atoms, 832 k-points, 103 bands, k·p interpolation between the k-points, spin-polarised): 2.1 min on 4 vCPUs (AMD EPYC)."]}}